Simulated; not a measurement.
{"formula": "CuCrTeO6", "space_group": "P4_2nm", "property": "electric field gradients and quadrupole couplings", "method": {"name": "r²SCAN+U (U = 3 eV on Cu and 1 eV on Cr)", "program": "dft", "known_error": "In our tests on 74 crystals, none a known magnet or with a U, 83 quadrupole couplings lay typically 10% from the measured ones, but small ones can be far off, and in four salts with nearly degenerate d orbitals Fe's Mössbauer splittings were mostly 1.6 to 3 times too large."}, "notes": ["The gradients are for atoms at rest. Vzz is the tensor's principal value of largest size. A coupling is the size of eQVzz/h, for the isotope's tabulated quadrupole moment Q (Stone, IAEA, INDC(NDS)-0833, 2021). A site's number counts its element's sites in the structure's order.", "Spin–orbit coupling is left out, which can move the gradients at and beside Te. In our tests it moved some heavy elements' by next to nothing, and Bi's in Bi₂Se₃ by over half.", "The gradients are those of the magnetic state, whose order, uneven filling of the orbitals or slight distortion can give a site a gradient or an asymmetry that the structure's symmetry forbids. Where it makes a site's atoms differ, the largest is given. An NQR line leaves out the hyperfine field of that order, which would split it.", "The remaining notes are on the crystal's structure and ground state.", "r²SCAN+U can choose the wrong magnetic order, or give one to a crystal that really has none."], "caution": "Some of these results are doubtful; see the notes after them.", "structure": {"cell": {"a": 4.531, "c": 9.045}, "sites": [["Cu", "2a", 0, 0, 0], ["Cr", "2a", 0, 0, 0.3316], ["Te", "2a", 0, 0, 0.6655], ["O", "4c", 0.1922, 0.1922, 0.501], ["O", "4c", 0.1964, 0.1964, 0.8264], ["O", "4c", 0.1995, 0.1995, 0.1681]], "relaxed_in": "r²SCAN+U (U = 3 eV on Cu and 1 eV on Cr)", "starting_structure": "a calculated one from the Alexandria database"}, "values": {"sites": {"Cu": {"Vzz_1e21_V_per_m2": 4.88, "asymmetry": 0.18, "Vzz_axis": "at right angles to c (towards a neighbouring O)", "isotope": "63Cu", "quadrupole_coupling_size_MHz": 26.0, "highest_NQR_line_MHz": 13.1}, "Cr": {"Vzz_1e21_V_per_m2": 0.92, "asymmetry": 0.39, "isotope": "53Cr", "quadrupole_coupling_size_MHz": 3.35, "highest_NQR_line_MHz": 1.72}, "Te": {"Vzz_1e21_V_per_m2": -2.13, "asymmetry": 0.76}, "O1": {"Vzz_1e21_V_per_m2": -12.6, "asymmetry": 0.78, "isotope": "17O", "quadrupole_coupling_size_MHz": 7.78, "highest_NQR_line_MHz": 2.13}, "O2": {"Vzz_1e21_V_per_m2": -12.4, "asymmetry": 0.7, "isotope": "17O", "quadrupole_coupling_size_MHz": 7.69, "highest_NQR_line_MHz": 2.14}, "O3": {"Vzz_1e21_V_per_m2": -12.0, "asymmetry": 0.92, "isotope": "17O", "quadrupole_coupling_size_MHz": 7.44, "highest_NQR_line_MHz": 2.0}}}, "ground_state": {"method": "r²SCAN+U", "program": "dft", "energy_above_hull_meV_per_atom": 48, "magnetic_order": "ferrimagnetic"}, "notes_on_the_results": {"notes": ["By Löwdin's projections, Cu's d orbitals hold 9.04 electrons, and dxy + dx²−y² − (dxz + dyz)/2 − dz² is +0.15, with z along the axis of Vzz. These counts move charge from anions to cations, so they compare only between sites with like neighbours, and to about 0.03 electron. A positive imbalance makes Vzz more positive, but uneven p orbitals, which aren't counted, often outweigh it.", "At Cr, Te, O1, O2 and O3, a coarser mesh of k-points may change the gradient by up to a quarter, or by 0.04 × 10²¹ V/m² where it is small.", "Where the asymmetry is near 1, Vzz's sign and axis say little.", "The remaining notes are on the crystal's structure and ground state.", "The electrons with a U may settle in several states, and this is the lowest that a search found in this cell.", "The crystal comes out as a metal with its U, which suits insulators: a U favours moments, and an order of charges or orbitals that would open a gap can be missed."]}, "run_times": {"this_property": ["r²SCAN+U single point with electric field gradients, 2 runs (18 atoms, spin-polarised): 97 s (486 k-points) and 3.8 min (980 k-points) on 16 vCPUs (AMD EPYC).", "r²SCAN+U single point (18 atoms, 486 k-points, spin-polarised): 96 s on 16 vCPUs (AMD EPYC).", "Together these used 1.9 vCPU-hours."]}}